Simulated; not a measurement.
{"formula": "BaAg2SiSe4", "space_group": "I222", "property": "infrared spectrum", "method": {"name": "r²SCAN+rVV10, from the harmonic vibrations at Γ and the Born charges, with the response to a field in r²SCAN", "program": "dft", "known_error": "In our tests of r²SCAN on 200 measured infrared and Raman lines of 41 crystals, half of the frequencies were within 1.6% and nine in ten within 7%, soft ones worst, but no intensity was compared with a measurement."}, "notes": ["By symmetry, the optical modes are 4A, seen in Raman spectra alone; and 5B1 + 6B2 + 6B3, seen in both Raman and infrared spectra.", "Only a few kinds of bond are examined in naming a mode's motion, so it may also stretch others.", "The lines are at their harmonic, transverse frequencies. Stability away from Γ wasn't calculated. Intensities are areas, averaged over directions and for a mole of the formula as it's written. A relative one has the largest as 100, and is null where symmetry forbids the line. Brackets give the direction of the field that is absorbed. Only the main shares of the kinetic energy are given.", "The remaining notes are on the crystal's structure and ground state.", "r²SCAN+rVV10 puts Cu's and Ag's filled d levels too high, so such a compound's gap is typically 0.6 to 1.1 eV too narrow, and can close."], "caution": "Some of these results are doubtful; see the notes after them.", "values": {"infrared_active_lines": 17, "strongest_line_cm-1": 402, "its_intensity_km_per_mol": 413, "total_intensity_km_per_mol": 1567, "highest_polar_longitudinal_frequency_cm-1": 429, "lines": [{"frequency_cm-1": 35, "symmetry": "B3 (∥ a)", "relative_intensity": 0, "raman_active": true, "kinetic_energy": "Ba 40%, Se 35%, Ag 25%"}, {"frequency_cm-1": 43, "symmetry": "B2 (∥ b)", "relative_intensity": 0, "raman_active": true, "kinetic_energy": "Ag 41%, Se 33%, Ba 26%"}, {"frequency_cm-1": 45, "symmetry": "B1 (∥ c)", "relative_intensity": 2, "raman_active": true, "kinetic_energy": "Ag 67%, Se 17%, Ba 15%"}, {"frequency_cm-1": 48, "symmetry": "A", "relative_intensity": null, "raman_active": true, "kinetic_energy": "Ag 100%"}, {"frequency_cm-1": 54, "symmetry": "B3 (∥ a)", "relative_intensity": 3, "raman_active": true, "kinetic_energy": "Ag 81%", "motion": "stretches Ag–Se"}, {"frequency_cm-1": 70, "symmetry": "B2 (∥ b)", "relative_intensity": 23, "raman_active": true, "kinetic_energy": "Ag 54%, Se 32%", "motion": "stretches Ag–Se"}, {"frequency_cm-1": 98, "symmetry": "B2 (∥ b)", "relative_intensity": 8, "raman_active": true, "kinetic_energy": "Se 41%, Ag 35%, Ba 15%"}, {"frequency_cm-1": 102, "symmetry": "B1 (∥ c)", "relative_intensity": 25, "raman_active": true, "kinetic_energy": "Ba 58%, Se 36%"}, {"frequency_cm-1": 110, "symmetry": "B3 (∥ a)", "relative_intensity": 18, "raman_active": true, "kinetic_energy": "Se 61%, Ba 38%"}, {"frequency_cm-1": 116, "symmetry": "B2 (∥ b)", "relative_intensity": 8, "raman_active": true, "kinetic_energy": "Se 68%, Ba 27%"}, {"frequency_cm-1": 118, "symmetry": "A", "relative_intensity": null, "raman_active": true, "kinetic_energy": "Se 100%", "motion": "bends SiSe₄ groups"}, {"frequency_cm-1": 138, "symmetry": "B1 (∥ c)", "relative_intensity": 0, "raman_active": true, "kinetic_energy": "Se 98%", "motion": "turns SiSe₄ groups"}, {"frequency_cm-1": 143, "symmetry": "B3 (∥ a)", "relative_intensity": 1, "raman_active": true, "kinetic_energy": "Se 64%, Ag 25%", "motion": "bends SiSe₄ groups"}, {"frequency_cm-1": 152, "symmetry": "A", "relative_intensity": null, "raman_active": true, "kinetic_energy": "Se 100%", "motion": "bends SiSe₄ groups"}, {"frequency_cm-1": 165, "symmetry": "B1 (∥ c)", "relative_intensity": 11, "raman_active": true, "kinetic_energy": "Se 89%", "motion": "bends SiSe₄ groups"}, {"frequency_cm-1": 188, "symmetry": "B3 (∥ a)", "relative_intensity": 18, "raman_active": true, "kinetic_energy": "Se 61%, Ag 38%", "motion": "stretches Ag–Se"}, {"frequency_cm-1": 199, "symmetry": "B2 (∥ b)", "relative_intensity": 6, "raman_active": true, "kinetic_energy": "Se 63%, Ag 35%", "motion": "stretches Ag–Se"}, {"frequency_cm-1": 223, "symmetry": "A", "relative_intensity": null, "raman_active": true, "kinetic_energy": "Se 100%", "motion": "stretches Si–Se symmetrically"}, {"frequency_cm-1": 402, "symmetry": "B1 (∥ c)", "relative_intensity": 84, "raman_active": true, "kinetic_energy": "Si 84%, Se 16%", "motion": "stretches Si–Se antisymmetrically"}, {"frequency_cm-1": 402, "symmetry": "B3 (∥ a)", "relative_intensity": 100, "raman_active": true, "kinetic_energy": "Si 82%, Se 18%", "motion": "stretches Si–Se antisymmetrically"}, {"frequency_cm-1": 415, "symmetry": "B2 (∥ b)", "relative_intensity": 72, "raman_active": true, "kinetic_energy": "Si 82%, Se 18%", "motion": "stretches Si–Se antisymmetrically"}]}, "structure": {"cell": {"a": 7.004, "b": 7.204, "c": 8.172}, "sites": [["Ag", "4i", 0, 0, 0.3116], ["Ba", "2b", 0.5, 0, 0], ["Si", "2d", 0, 0.5, 0], ["Se", "8k", 0.1869, 0.3115, 0.8436]], "relaxed_in": "r²SCAN+rVV10", "starting_structure": "a calculated one, made by putting other elements into a structure from the Materials Project or the Crystallography Open Database and relaxing it with the learned potential PET-OMat"}, "ground_state": {"method": "r²SCAN+rVV10", "program": "dft", "energy_above_hull_meV_per_atom": 0, "magnetic_order": "none"}, "notes_on_the_results": {"notes": ["The second strongest line, at 402 cm⁻¹, is 84% as strong as the strongest, so a small error could make them change places.", "The Born charges, as means over directions and each element's atoms, are 1.12 for Ag, 2.79 for Ba, 2.66 for Si and −1.92 for Se. A line's dipole needn't follow from the mean Born charges, since their principal values run from 0.65 to 1.47 for Ag and from −2.58 to −1.41 for Se."]}, "run_times": {"this_property": ["r²SCAN+rVV10 finite-difference Γ-point phonons with their ground state (8 atoms, 108 k-points): 97 s on 16 vCPUs (Intel Xeon).", "r²SCAN DFPT permittivity and Born charges with their ground state (8 atoms, 108 k-points, further k-points of its own for the field's response): 34 s on 16 vCPUs (AMD EPYC).", "Together these used 35 vCPU-minutes."]}}